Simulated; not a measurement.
{"formula": "Ta4Al5", "space_group": "I4/mmm", "property": "optical response and colour of a metal", "method": {"name": "r²SCAN", "program": "dft", "known_error": "In our tests on 21 metals, its reflectance near 633 nm missed the measured one by 4 percentage points in the median, but by 19 to 28 in copper, TiN and AuAl₂, and in an earlier test by 38 in VN."}, "notes": ["The spectrum is that of independent particles, without local fields or spin–orbit coupling. The free electrons' damping isn't calculated, but taken as 0.1 eV. The transitions between bands are smeared by 0.1 eV, and their lifetimes, which would smooth peaks and dips, are left out.", "A reflectance is a flat surface's at normal incidence, and the colour is that of its mirror reflection in daylight. They and ε are means over polarisations. The film is free-standing and has that mean ε, and the sunlight is AM1.5G. The sphere is far smaller than the wavelength, and a value for a range is a mean over photon energy. The dip is the lowest clear local minimum from 390 to 750 nm, and its place is only rough.", "The lowest plasmon is taken as the first energy at which ε₁ rises through zero with an ε₂ under 2, or under 5 if that zero is sharp. The strongest peak of energy loss can lie far higher. Over 8 eV ε₁ often grazes zero, so the plasmon can be many eV wide, and another zero could have counted. Its energy hasn't been tested against measurement."], "values": {"unscreened_plasma_energy_of_free_electrons_eV": 4.12, "least_unscreened_plasma_energy_over_polarisations_eV": 3.47, "polarisation_of_plasmon_and_onset": "along c", "lowest_plasmon_eV": 19.18, "interband_onset_eV": null, "reflectance_percent": {"450 nm": 49, "550 nm": 46, "633 nm": 50, "650 nm": 52}, "permittivity_at_633_nm": {"ε1": 2.3, "ε2": 17}, "dip_in_reflectance": {"wavelength_nm": 540, "reflectance_percent": 46}, "interband_ε2": {"0.5 eV": 67, "0.75 eV": 52, "1 eV": 43, "1.25 eV": 29, "1.5 eV": 25, "2 eV": 17, "3 eV": 21, "5 eV": 14}, "colour_CIELAB": {"L*": 74, "a*": 3, "b*": -2, "C*": 3}, "sunlight_absorbed_by_an_opaque_piece_percent": 42, "daylight_through_a_10_nm_film_percent": 26, "width_of_hyperbolic_range_eV": 0.0, "absorption_of_a_small_sphere_in_water_um2_per_um3": {"400 to 700 nm": 12, "700 to 1350 nm": 4.9}, "mean_interband_ε2_from_800_to_2500_nm": 41}, "structure": {"cell": {"a": 8.819, "c": 3.778}, "sites": [["Ta", "8i", 0.3196, 0, 0], ["Al", "2a", 0, 0, 0], ["Al", "8h", 0.3295, 0.3295, 0]], "relaxed_in": "r²SCAN", "starting_structure": "a calculated one from the Alexandria database"}, "ground_state": {"method": "r²SCAN", "program": "dft", "energy_above_hull_meV_per_atom": 56, "magnetic_order": "none"}, "notes_on_the_results": {"notes": ["The free electrons' plasma energy is 4.12 eV (3.5 across c and 5.2 along c). The plasmon is given for light polarised along c, where the crystal conducts best. That polarisation's ε₁ first rises through zero at 2.14 eV, but with an ε₂ of 13 that is too damped to count as a plasmon. The lowest zero that is sharp, or has little loss, is the plasmon at 19.18 eV.", "Up to 8 eV, the mean ε₂ of the transitions between bands has local peaks of 21 at 3.0 eV and 8.9 at 7.2 eV. For light polarised along c, the ε₂ of the transitions between bands is already over 1 at 0.3 eV, the lowest energy that is looked at, so no onset is given. A clear window, in which it stays under 1 just above the plasmon, is looked for only where the plasmon lies under 5 eV.", "At 633 nm, by axis, ε is 5.0 + 19i across c and −3.2 + 13i along c. Depending on the polarisation, it reflects 49% across c and 52% along c, a contrast of 3 points.", "The absorption of a small sphere of it in water has no strong, clear peak between 0.5 and 5 eV, but rises to 37 μm² per μm³ by 5 eV. The sphere's plasmon needs ε₁ near −3.5 and a small ε₂.", "From 3.44 eV to 4.64 eV, ε₁ is negative for one polarisation and positive for another, and that is the widest of several such stretches. But to count as hyperbolic it has to be larger in size than ε₂ in both, and no such range is 0.05 eV wide. Within that stretch it comes nearest at 3.80 eV, where ε is −2.3 + 18i across c and 2.3 + 17i along c."]}, "run_times": {"this_property": ["r²SCAN single point with independent-particle optics (9 atoms, 375 k-points, 65 empty bands): 5.2 min on 4 vCPUs (AMD EPYC)."]}}